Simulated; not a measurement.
{"material": "A free film of monoclinic (P2₁/c) Hf0.5Zr0.5O2 with (-101) faces, 8 layers of cations thick, at its crystal's own lattice, bare", "series": ["A free film of Hf0.5Zr0.5O2, about 1.5 nm thick, at its crystal's own lattice, bare. What changes is the phase and its face.", "A free film of a compound in the phase monoclinic (P2₁/c) with (-101) faces, 8 layers of cations thick, at its crystal's own lattice, bare. What changes is the compound.", "A free film of Hf0.5Zr0.5O2 with faces that come from the fluorite cube's {110}, 8 layers of cations thick, at its crystal's own lattice, bare. What changes is the phase and its face.", "A free film of monoclinic (P2₁/c) Hf0.5Zr0.5O2 with (-101) faces, at its crystal's own lattice, bare. What changes is the thickness.", "A free film of monoclinic (P2₁/c) Hf0.5Zr0.5O2 with (-101) faces, 8 layers of cations thick, bare. What changes is the strain.", "A free film of monoclinic (P2₁/c) Hf0.5Zr0.5O2 with (-101) faces, 8 layers of cations thick, at its crystal's own lattice, with both faces ended alike. What changes is the ending.", "A free film of monoclinic (P2₁/c) Hf0.5Zr0.5O2 with (-101) faces, 8 layers of cations thick, at its crystal's own lattice, bare. What changes is the cell, in which a larger one allows more reconstructions."], "method": "Plane-wave PAW DFT in VASP 6.6.1, with static nuclei and a 600 eV cutoff, on a neutral periodic film of Zr8Hf8O32 with 14 Å of vacuum and a dipole correction. It was cut from the crystal's r²SCAN+rVV10 structure (indexed on a cell of 5.107, 5.209 and 5.268 Å at 90.0°, 99.2° and 90.0°), with a face of 5.209 × 6.726 Å at 90.0°. Hf and Zr fill alternate planes, which cross the film. Energies are on a 2×1 k-mesh that is shifted off Γ. Levels are on a 2×2 one with Γ, which can miss a band's edge, and so are HSE06's energies, as differences from r²SCAN+rVV10's. One-shot HSE06 is HSE06's energy and levels on r²SCAN+rVV10's orbitals, without self-consistency. There is no vibrational energy, substrate or electrode. The learned potential PET-MAD, with an electrostatic term of ours, relaxed 454 arrangements of a face on 2 cuts between the layers of cations, with the inside held, and then 21 whole films. It also relaxed 10 starts made from the forms that like films take at another thickness or strain, in a smaller cell or in a like compound, or from its own with Hf and Zr exchanged. With steps from PET-MAD, r²SCAN+rVV10 relaxed 6 structures, and this is the lowest that keeps the phase. The others ended +0.02, +0.03, +0.04, +0.06 and +0.18 eV from it. No larger cell was searched, and no other phase unless this film or a like one fell into it. Every atom was free, with no symmetry. The other functionals' values are single points on that structure and on its crystal's. By our own marks, a film keeps its phase if at most a twentieth of its middle layers' bonds break, as few are new, and as vectors they lie within 0.42 Å of the crystal's on average. A bond that moves by over 1.2 Å counts as broken.", "known_errors": ["r²SCAN+rVV10's bare surface energies, as means over Wulff shapes, against 17 measured on oxides, nearly all by calorimetry on powders: 28% off on average (our mark is 25%), and 7 are too large in size; the changes between them are 79% off (mark 50%), and 37 of 49 go the right way. This missed our marks. The measurements disagree too: monoclinic ZrO2 has 3.45 J/m² by its heat of solution (Radha et al., 2009), and 1.93 by that of adsorbing water (Drazin and Castro, 2015).", "r²SCAN+rVV10's shifts of the outer atoms, against 18 from diffraction on TiO2, Al2O3, MgO and ZnO: 64% off on average (our mark is 40%), and 12 are too large in size; 16 of 18 have the right sign. This missed our marks.", "The crystals' ionisation energies in HSE06, one-shot or self-consistent, against 9 from photoemission on oxides and GaN: 7% off on average (our mark is 10%), and 3 are too large in size; the changes between them are 71% off (mark 50%), and 24 of 27 go the right way. This missed our marks.", "A search with twice the effort, from another seed, found a lower form, by over 0.02 J/m², in 0 of 40 bare films that keep their phase. The largest gain was 0.00 J/m², or 0% of their mean surface energy.", "The records give the forms so found, but a film with no such start may have missed as much.", "In PBEsol, Quantum ESPRESSO's energies for each area differ from VASP's by 1.1% on average, in 82 of our bare films.", "On average over the 306 of our bare Hf0.5Zr0.5O2 films that had both, one-shot HSE06 differs from self-consistent HSE06 by 0.2% in the energy for each area, +0.05 eV (+0.6%) in the ionisation energy and +0.13 eV (+2.4%) in the gap."], "thickness_at_the_crystal's_density_nm": 1.58, "r²SCAN+rVV10_phase": "Of the 78 bonds that its middle has as cut, it has broken 0, and it has made 0 new. As vectors they lie 0.17 Å from the crystal's. The coordination there is 6.8. So it keeps its phase.", "energies": {"about": "The film's energy over that of its crystal, for the area of its two faces, so it's their mean.", "surface_energy_J_per_m2": {"r²SCAN+rVV10": 1.726, "r²SCAN": 1.528, "PBEsol": 1.403, "LDA": 1.578, "one-shot HSE06": 1.414, "HSE06": 1.411, "spread_as_percent_of_the_main_value": 19}, "the_compound's_usual_phase": "monoclinic (P2₁/c)", "the_film's_energy_over_that_phase's_crystal_meV_per_cation": {"r²SCAN+rVV10": 471.9, "r²SCAN": 417.6, "PBEsol": 383.5, "LDA": 431.4, "one-shot HSE06": 386.6, "HSE06": 385.6}}, "r²SCAN+rVV10_stress": {"about": "The film's stress beyond its crystal's, as the mean of its two faces. It's positive where a face would shrink, and x is along the cell's first axis.", "surface_stress_N_per_m": {"xx": -3.57, "yy": 1.73, "xy": -0.02}}, "levels_eV": {"the_top's_vacuum_over_the_bottom's": {"r²SCAN+rVV10": 0.0, "r²SCAN": 0.0, "PBEsol": 0.0, "LDA": 0.0, "HSE06": 0.0}, "about_the_edges": "Against the vacuum beside each face. The film's own edges are its last filled and first empty levels, wherever in the film they lie. The crystal's edges are those of the bulk, placed by the mean potential at the middle layers' cations, so they leave out surface states and confinement.", "the_film's_own_edges": {"r²SCAN+rVV10": {"top": {"ionisation_energy": 6.75, "electron_affinity": 2.15}, "bottom": {"ionisation_energy": 6.75, "electron_affinity": 2.15}, "gap": 4.6}, "one-shot HSE06": {"top": {"ionisation_energy": 7.49, "electron_affinity": 1.68}, "bottom": {"ionisation_energy": 7.5, "electron_affinity": 1.68}, "gap": 5.81}, "HSE06": {"top": {"ionisation_energy": 7.43, "electron_affinity": 1.72}, "bottom": {"ionisation_energy": 7.43, "electron_affinity": 1.72}, "gap": 5.71}}, "the_crystal's_edges": {"r²SCAN+rVV10": {"top": {"ionisation_energy": 6.7, "electron_affinity": 2.43}, "bottom": {"ionisation_energy": 6.7, "electron_affinity": 2.44}, "gap": 4.27}, "one-shot HSE06": {"top": {"ionisation_energy": 7.43, "electron_affinity": 1.99}, "bottom": {"ionisation_energy": 7.44, "electron_affinity": 1.99}, "gap": 5.45}, "HSE06": {"top": {"ionisation_energy": 7.37, "electron_affinity": 2.02}, "bottom": {"ionisation_energy": 7.37, "electron_affinity": 2.02}, "gap": 5.35}}}, "r²SCAN+rVV10_structure": {"about": "Coordinations are Hoppe's effective ones, with their weighted bond lengths. An anion's charge is Bader's, with its hydrogens'. A face's anions are those down to 1.2 Å under its outer layer of cations.", "space_group_within_0.05_A": "P2_1", "its_cut_leaves_two_like_faces": true, "the_crystal": {"coordination": 6.7, "bond_A": 2.134, "bader_charge_e": 2.66, "anions": ["4 O on 3 cations at 2.09 Å, -1.31 e", "4 O on 4 cations at 2.20 Å, -1.36 e"]}, "layers_of_cations_from_the_top": {"coordination": [4.8, 6.8, 6.9, 6.8, 6.8, 6.9, 6.8, 4.8], "bond_A": [2.036, 2.132, 2.154, 2.132, 2.132, 2.154, 2.132, 2.036], "bader_charge_e": [2.58, 2.65, 2.66, 2.67, 2.67, 2.66, 2.65, 2.58]}, "spacings_between_them_A": [1.733, 1.859, 2.009, 1.902, 2.009, 1.861, 1.733], "their_changes_from_the_crystal's_percent": [-12.4, -5.7, 1.6, -3.5, 1.6, -5.6, -12.4], "each_face's_anions_and_any_foreign_ones_inside": {"top": ["1 O on 2 cations at 2.00 Å, -1.29 e", "3 O on 3 cations at 2.10 Å, -1.30 e"], "bottom": ["1 O on 2 cations at 2.00 Å, -1.29 e", "3 O on 3 cations at 2.10 Å, -1.30 e"]}, "cell_A": [[5.209, 0.0, 0.0], [0.0, 6.726, 0.0], [0.0, 0.0, 29.2]], "fractional_positions": {"O": "0.4853 0.5763 0.7595; 0.7457 0.1234 0.7372; 0.2702 0.0797 0.7280; 0.8965 0.8003 0.7024; 0.7724 0.3981 0.6728; 0.4039 0.7234 0.6719; 0.2478 0.3499 0.6651; 0.6220 0.0763 0.6397; 0.0987 0.9266 0.6246; 0.7451 0.6451 0.6038; 0.2616 0.5778 0.5921; 0.8555 0.3187 0.5681; 0.3587 0.1697 0.5662; 0.7547 0.9085 0.5388; 0.2413 0.8426 0.5282; 0.6381 0.5816 0.5012; 0.1379 0.4186 0.4988; 0.7413 0.1577 0.4718; 0.2548 0.0918 0.4613; 0.8587 0.8307 0.4339; 0.3553 0.6817 0.4320; 0.7615 0.4225 0.4080; 0.2452 0.3551 0.3962; 0.5989 0.0737 0.3754; 0.1221 0.9239 0.3604; 0.7477 0.6505 0.3350; 0.9041 0.2772 0.3281; 0.2724 0.6022 0.3273; 0.3964 0.2000 0.2977; 0.7704 0.9205 0.2721; 0.2458 0.8768 0.2628; 0.9854 0.4239 0.2405", "Zr": "0.5340 0.8404 0.7278; 0.9807 0.1043 0.6775; 0.4581 0.8761 0.5947; 0.9616 0.6177 0.5406; 0.4616 0.3825 0.4594; 0.9581 0.1242 0.4053; 0.4807 0.8959 0.3225; 0.0340 0.1599 0.2722", "Hf": "0.4958 0.3347 0.7211; 0.0399 0.6253 0.6526; 0.5422 0.3584 0.6081; 0.0381 0.1266 0.5246; 0.5381 0.8737 0.4755; 0.0422 0.6418 0.3920; 0.5400 0.3748 0.3474; 0.9959 0.6654 0.2790"}}, "run_times": ["a crystal's r²SCAN+rVV10 relaxation in VASP, with steps from PET-MAD, 5 runs (12 to 24 atoms): 246 to 776 s each on 16 vCPUs (AMD EPYC, Intel Xeon).", "a search of the faces with the learned potential PET-MAD, 2 runs (48 atoms): 167 to 491 s each on 16 vCPUs (AMD EPYC).", "a film's r²SCAN+rVV10 relaxation in VASP, with steps from PET-MAD, 6 runs (48 atoms): 436 to 1,293 s each on 16 vCPUs (AMD EPYC, Intel Xeon).", "relaxations with the learned potential PET-MAD (48 atoms): 52 s on 8 vCPUs (AMD EPYC).", "a film's single points in VASP, in r²SCAN+rVV10, r²SCAN, PBEsol and the LDA, with Bader's charges by critic2 (48 atoms): 437 s on 16 vCPUs (Intel Xeon).", "a film's one-shot HSE06 single point in VASP, after one in r²SCAN+rVV10 (48 atoms): 672 s on 16 vCPUs (AMD EPYC).", "a film's HSE06 single point in VASP, after one in r²SCAN+rVV10 (48 atoms): 4,838 s on 32 vCPUs (Intel Xeon).", "a crystal's single points in VASP, in r²SCAN+rVV10, r²SCAN, PBEsol and the LDA, with Bader's charges by critic2 (12 atoms): 119 s on 8 vCPUs (Intel Xeon).", "a crystal's one-shot HSE06 single point in VASP, after one in r²SCAN+rVV10, 2 runs (12 atoms): 100 to 210 s each on 8 vCPUs (AMD EPYC, Intel Xeon).", "a crystal's HSE06 single point in VASP, after one in r²SCAN+rVV10 (12 atoms): 904 s on 16 vCPUs (AMD EPYC).", "a crystal's single points in VASP, in r²SCAN+rVV10, r²SCAN, PBEsol and the LDA, with Bader's charges by critic2 (12 atoms): 322 s on 16 vCPUs (AMD EPYC).", "a crystal's HSE06 single point in VASP, after one in r²SCAN+rVV10 (12 atoms): 929 s on 32 vCPUs (AMD EPYC)."]}